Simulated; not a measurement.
{"formula": "Cs3K2UO6", "space_group": "C2/m", "property": "orbital make-up of the electronic states", "method": {"name": "r²SCAN, with Löwdin's projections of the states", "program": "our DFT code", "known_error": "In our tests on 61 crystals, our DFT code and VASP agreed within 0.05 eV on a centre and 1 point on a share nine times in ten, but another choice of orbitals often changes a share by 10 to 60% of itself, and typically moves a centre by 0.1 eV, or by 0.3 for an early metal's d and 0.7 for a metal's p."}, "notes": ["Our DFT code projects the states on free atoms' orbitals, made orthogonal by Löwdin's method, and our own script averages over energy, so counts and shares are approximate.", "A shell's centre is the mean energy of the middle 80% of its filled states, over all its element's atoms, and its marks are the means around their 10% and 90% points. Its count includes its share of the bonds, so a formally empty shell has one too.", "What a shell has below the lowest energy that is counted, as in the 2s bands of N, O and F, is left out, so its count can be short.", "Energies are from the Fermi level, and states are counted down to −12 eV, or −17 for Cs 5p and K 3p. A shell may have gaps between its marks, so its centre is a mean and needn't be a level. Weight in a distant band can pull a mark far out, and the centre too.", "In reality the 5f states of U are much changed by spin–orbit coupling and by correlation, which are left out, so their figures are only a rough guide.", "Densities of states are of both spins, and are converged to about 5%, except beside narrow peaks and in dips. Those at the Fermi level are averaged over about 0.1 eV, so beside a steep edge they take in its tail.", "The empty d shells of Cs and K aren't projected on, though those of Ca, Sr and Ba are. So the other atoms' figures take in part of that weight, and can read up to about a fifth higher than they would beside one of those three.", "The rest of the states lies in shells that aren't named, such as most elements' outer s, or in no orbital, as between the atoms. Most metals' empty p shells aren't projected on, so their neighbours' counts and shares take in part of that weight.", "The d shell of U is wide enough to take in part of the neighbours' states, so its weight in the filled states and at the Fermi level can be too high.", "These states are calculated without spin–orbit coupling, which would split Cs 5p.", "The remaining notes are on the crystal's structure and ground state.", "Without a U, r²SCAN can turn an insulating oxide or halide with moments into a metal.", "r²SCAN can give a metal moments that are too large, or that the real one lacks, and can choose the wrong order."], "caution": "The crystal's structure or ground state is in some doubt; see the notes after the results.", "values": {"filled_shells": {"Cs 5p": {"electrons_per_atom": 5.9, "centre_eV": -7.91, "lower_mark_eV": -8.8, "upper_mark_eV": -7.2}, "K 3p": {"electrons_per_atom": 6.0, "centre_eV": -12.29, "lower_mark_eV": -12.5, "upper_mark_eV": -12.1}, "U 6d": {"electrons_per_atom": 1.8, "centre_eV": -2.53, "lower_mark_eV": -3.8, "upper_mark_eV": -2.2}, "U 5f": {"electrons_per_atom": 2.5, "centre_eV": -1.51, "lower_mark_eV": -2.0, "upper_mark_eV": -0.6}, "O 2p": {"electrons_per_atom": 4.8, "centre_eV": -1.47, "lower_mark_eV": -2.7, "upper_mark_eV": -0.3}}, "states_at_the_fermi_level_per_eV_per_atom": 0.3, "mean_states_per_eV_per_atom_in_ranges_from_the_fermi_level": {"−1.5 to 0 eV": 0.9, "−0.3 to 0 eV": 0.77, "0 to 0.3 eV": 0.28, "0 to 1.5 eV": 0.056}, "shares_at_the_fermi_level_percent": {"O 2p": 81, "U 5f": 7, "the rest": 11}, "states_at_the_fermi_level_per_eV_per_atom_of_its_element": {"U 6d": 0.002, "U 5f": 0.26, "O 2p": 0.48}}, "structure": {"cell": {"a": 6.739, "b": 11.518, "c": 6.876, "beta": 107.43}, "sites": [["Cs", "2a", 0, 0, 0], ["Cs", "4g", 0, 0.326, 0], ["K", "4h", 0, 0.1655, 0.5], ["U", "2d", 0, 0.5, 0.5], ["O", "4i", 0.3051, 0, 0.6847], ["O", "8j", 0.1899, 0.375, 0.6779]], "relaxed_in": "r²SCAN", "starting_structure": "a calculated one from the Alexandria database"}, "ground_state": {"method": "r²SCAN", "program": "our DFT code", "energy_above_hull_meV_per_atom": 59, "magnetic_order": "ferromagnetic", "kind_of_order_is_decided_in_this_method": false}, "notes_on_the_results": {"notes": ["Within 1.5 eV of the Fermi level the density of states, per eV and atom and averaged over about 0.1 eV, is highest (1.66) at −0.45 eV. It stays above half of that from −0.72 to −0.12 eV. Within 1.5 eV of the Fermi level it is lowest (0.000) at +1.40 eV.", "The remaining notes are on the crystal's structure and ground state.", "The magnetic order is undecided, since a rougher run with opposed spins, which are slight within the atomic spheres, ended near or below parallel spins and wasn't followed up.", "The ground state's Fermi level lies about 0.3 eV below a gap of about 2.2 eV, with 1 hole between them for every 12 atoms.", "Spin–orbit coupling takes the ground state's density of states at the Fermi level from 0.30 to 0.47 per eV per atom."]}, "run_times": {"this_property": ["Our DFT code, r²SCAN single point with density of states (12 atoms, 294 k-points, 1,440-point k-mesh for the density of states, spin-polarised): 2.2 min on 16 vCPUs (Intel Xeon)."]}}